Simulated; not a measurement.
{"formula": "Na3Y3MoO8", "space_group": "C2/m", "property": "magnetic ground state among collinear orders", "method": {"name": "r²SCAN+U (U = 2.7 eV on Mo)", "program": "dft", "known_error": "On oxides and halides with a U in our tests, it told rightly whether a magnet has a net moment or is an antiferromagnet in 158 of 184, missed measured ordered moments by 0.3 μB on average, and gave an order to 10 of 11 that really have none. Its competing phases and elements may have used any of our builds. Put on one zero, their energies agreed within 0.13 meV per atom in nine of ten, but about one magnetic run in fifty ended in another state."}, "notes": ["The moments are spins alone, and a site's is that within a sphere whose radius is about 0.4 of its atom's shortest bond. That holds only a third to three quarters of a 4d or 5d ion's spin.", "A label such as O1 counts that element's sites, in the structure's order.", "The gap in r²SCAN+U may be too narrow, but a U on Mo or W can also open a gap in a crystal that is really a metal.", "With a U, an order of the d orbitals can distort a crystal far more than it really does."], "caution": "Some of these results are doubtful; see the notes after them.", "values": {"magnetic_order": "antiferromagnetic", "kind_of_order_is_decided_in_this_method": true, "net_moment_μB_per_formula_unit": 0.0, "site_moments_μB": {"Mo": [1.14, -1.14], "O1": [0.05, -0.05]}, "list_of_orders": [{"order": "the ground state's order (spins opposed in none of the Mo–Mo pairs at 6.67 Å and all at 6.71 Å)", "energy_meV_per_magnetic_atom": -2.4}, {"order": "spins opposed in half of the Mo–Mo pairs at 6.67 Å and half at 6.71 Å", "energy_meV_per_magnetic_atom": -1.9}, {"order": "spins opposed in all of the Mo–Mo pairs at 6.67 Å and half at 6.71 Å", "energy_meV_per_magnetic_atom": -1.4}, {"order": "parallel spins", "energy_meV_per_magnetic_atom": 0}]}, "structure": {"cell": {"a": 11.633, "b": 6.666, "c": 6.672, "beta": 124.95}, "sites": [["Na", "2a", 0, 0, 0], ["Na", "4f", 0.25, 0.25, 0.5], ["Y", "2d", 0, 0.5, 0.5], ["Y", "4e", 0.25, 0.25, 0], ["Mo", "2c", 0, 0, 0.5], ["O", "4i", 0.2241, 0, 0.7461], ["O", "4i", 0.2645, 0, 0.2405], ["O", "8j", 0.0102, 0.2263, 0.7179]], "relaxed_in": "r²SCAN+U (U = 2.7 eV on Mo)", "starting_structure": "a calculated one from the Alexandria database"}, "ground_state": {"method": "r²SCAN+U", "program": "dft", "energy_above_hull_meV_per_atom": 69}, "notes_on_the_results": {"notes": ["By their coarse meshes of k-points, the list's energies can be several meV off.", "The crystal's structure is within 0.1 Å of space group R-3m.", "The crystal's relaxation began in space group R-3m with 15 atoms in the primitive cell, and didn't keep that symmetry.", "Spins are parallel out to 6.67 Å, and opposed in all of the Mo–Mo pairs at 6.71 Å and in none at 9.43 Å. The spins form alternating (100) layers, 4.8 Å apart. With its spins parallel, the net moment is 2.00 μB per formula unit, which counts the spin outside the spheres too.", "This is the lowest state found from seven collinear starts. The list's distances and energies, per Mo, are from rougher runs with fewer k-points, on the structure relaxed from parallel spins. With the full k-points, and relaxed only where that promised a gain, this state lies 2.4 meV per Mo below parallel spins. Relaxing this order promised next to no gain, so its structure is the one to which the parallel start relaxed. The list leaves out the state without moments, which lies at +1231.", "The electrons with a U may settle in several states, and this is the lowest that a search found in this cell. The orbitals with a U have less symmetry than the starting structure, and the atoms were free to follow. A run that starts from free atoms' orbitals, with high parallel spins, ends instead in another insulating state. That lies 5 meV per atom above the lowest state that a search of the orbitals finds, with both on a starting guess that a learned potential had relaxed and DFT hadn't."]}}